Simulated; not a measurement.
{"formula": "Mg6AuGa2", "space_group": "Immm", "property": "Bader charges", "method": {"name": "r²SCAN, with Bader's analysis of the density", "program": "our DFT code", "known_error": "In our tests on over 100 crystals, our DFT code's and VASP's mean charges of an element differed by 0.01 e in the median, and by about 0.3 e at most, in perchlorates, where our DFT code's match a calculation with all the electrons."}, "notes": ["A Bader charge is not an oxidation state: in a salt it's usually smaller, and in an alloy it also counts how the atoms share the space.", "Our own script averages the atoms' charges, and gives any maximum of the density on a bond between two like atoms of a non-metal or metalloid to those atoms.", "Electrons between the atoms, as in an electride, count as an atom's unless the density has a maximum there.", "The values leave out spin–orbit coupling."], "caution": "The crystal's structure or ground state is in some doubt; see the notes after the results.", "structure": {"cell": {"a": 4.577, "b": 6.429, "c": 13.561}, "sites": [["Mg", "4g", 0, 0.2456, 0], ["Mg", "8l", 0, 0.2489, 0.3341], ["Au", "2b", 0, 0.5, 0.5], ["Ga", "4j", 0.5, 0, 0.3336]], "relaxed_in": "r²SCAN", "starting_structure": "a calculated one from the Alexandria database"}, "values": {"mean_charges_e": {"Mg": 1.46, "Au": -2.98, "Ga": -2.88}, "mean_basin_volumes_Å3": {"Mg": 8.3, "Au": 50.3, "Ga": 49.8}}, "ground_state": {"method": "r²SCAN", "program": "our DFT code", "energy_above_hull_meV_per_atom": 69, "magnetic_order": "none"}, "notes_on_the_results": {"notes": ["The remaining notes are on the crystal's structure and ground state.", "Another structure of this formula, one from Alexandria in space group P-62m, lies 62 meV per atom below the crystal."]}, "run_times": {"this_property": ["Our DFT code, r²SCAN single point with Bader charges (9 atoms, 480 k-points): 48 s on 4 vCPUs (Intel Xeon)."]}}